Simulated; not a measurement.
{"material": "Sc₃RuC₄ on AlSb(001)", "family": "metallic compounds on III–V and II–VI semiconductors", "design": {"semiconductor": "AlSb", "face": "(001)", "contact": "Sc3RuC4"}, "name": "Sc₃RuC₄ on AlSb(001)", "semiconductor": "AlSb", "semiconductor_face": "(001)", "contact": "Sc3RuC4", "contact_structure": "relaxed from COD 4302610", "contact_space_group": "Immm", "spin": "none, so any magnetic order is left out", "terminating_element": null, "segregated_element": null, "method": "Periodic cells of alternating semiconductor and contact, each with two interfaces and its own orientation of the contact, which takes the strain. The learned potential PET-MAD chose each cell's endings and arrangement. Our DFT code then relaxed all but the semiconductor's middle in r²SCAN (PAW, 480 eV). A barrier joins r²SCAN's Fermi level to the bulk's HSE06 band edges through the electrostatic potential in that middle, with spin–orbit coupling in the valence edge. It and the interface energy are means of the cell's two interfaces. The interface energy is against the bulk semiconductor and the strained contact, whose strain energy is the learned potential's, at the chemical potentials given, which are in the middle of any range that is left free, and against the pure element for any added atoms. That with no reservoir has each cell at the potentials that favour it least, of those that the two crystals allow. A relaxation has settled once its forces are under 0.12 eV/Å and the next step promises under 0.03 eV, or once they are under 0.35 eV/Å and two steps have gained under 0.03 eV.", "check_against_measurements": {"summary": "This method failed its comparison with measurements on such contacts. Against 47 published barriers of cleanly laid contacts on III–V crystals, nearly all pure metals and two on an antimony-covered face, it was 0.30 eV off (root mean square), and 0.19 eV too low on average. The difference between two contacts on one crystal was 0.22 eV off, which is worse than the 0.17 eV of predicting none, though the difference between two semiconductors under one metal did beat that. These compounds, the ordered alloys and interface energies are unchecked. So these values are this method's, and aren't known to be a real contact's.", "properties": {}}, "notes": ["every interface is clean and at 0 K; the search lets the outer 3 to 4 Å of each crystal mix, which for a reactive metal can take up most or all of the contact, as that may be only 11 Å thick", "the search is short and can miss the lowest arrangement, and the barriers have no image lowering or band bending", "the k-mesh is shifted to leave out the zone's centre, so states at a band's very edge aren't sampled; a negative barrier means that the Fermi level lies in the band, and its size is rough", "VASP supplied the band edges' small steps from the k-mesh to the true extrema, and the spin–orbit shift"], "caution": "Some of these results are doubtful; see the notes after them.", "electron_barrier_eV": 0.61, "hole_barrier_eV": 0.96, "hse06_band_gap_eV": 1.57, "interface_energy_J_per_m2": 0.16, "interface_energy_with_no_reservoir_J_per_m2": 1.63, "values_are": "means over the cells", "cells_without_a_result": 0, "barrier_standard_error_eV": 0.14, "barrier_standard_error_is": "from these cells' scatter", "chemical_potentials_against_the_elements_eV": {"Al": -0.27, "Sb": -0.27, "Sc": -0.59, "Ru": -1.76, "C": -0.44}, "cells": [{"contact_face": "(101)", "contact_strains_percent": [2.4, -2.8], "area_angstrom2": 114.6, "formula": "C64Al48Ru16Sb54Sc63", "electron_barrier_eV": 0.48, "hole_barrier_eV": 1.09, "interface_energy_J_per_m2": 0.12, "rough_electron_barriers_at_the_semiconductors_upper_and_lower_faces_from_the_field_in_its_middle_eV": [0.33, 0.63], "k_mesh": [4, 2, 1], "largest_force_eV_per_angstrom": 0.134, "relaxation_settled": true, "thickest_mixed_layer_angstrom": 1.5, "contact_atoms": 143, "contact_atoms_over_3.6_angstrom_from_the_semiconductors": 116, "structure_from_the_learned_potential": {"lattice_angstrom": [[8.74, 0.0, 0.0], [0.0, 13.11, 0.0], [0.012, 4.067, 42.115]], "species": ["Sc", "Sc", "Sc", "Sc", "C", "C", "C", "C", "C", "C", "C", "C", "Ru", "Ru", "Ru", "Ru", "C", "C", "C", "C", "C", "C", "C", "C", "Sc", "Sc", "Sc", "Sc", "Sc", "Sc", "Sc", "Sc", "Sc", "Sc", "Sc", "Sc", "Sb", "Sb", "Sb", "Sb", "Sb", "Sb", "Al", "Sc", "Al", "Al", "Al", "Al", "Al", "Sb", "Sb", "Sb", "Sb", "Sb", "Sb", "Al", "Al", "Al", "Al", "Al", "Al", "Sb", "Sb", "Sb", "Sb", "Sb", "Sb", "Al", "Al", "Al", "Al", "Al", "Al", "Sb", "Sb", "Sb", "Sb", "Sb", "Sb", "Al", "Al", "Al", "Al", "Al", "Al", "Sb", "Sb", "Sb", "Sb", "Sb", "Sb", "Al", "Al", "Al", "Al", "Al", "Al", "Sb", "Sb", "Sb", "Sb", "Sb", "Sb", "Al", "Al", "Al", "Al", "Al", "Al", "Sb", "Sb", "Sb", "Sb", "Sb", "Sb", "Al", "Al", "Al", "Al", "Al", "Al", "Sb", "Sb", "Sb", "Sb", "Sb", "Sb", "Al", "Al", "Al", "Al", "Al", "Al", "Sc", "Sb", "Sb", "Sc", "Sb", "Sb", "Sb", "Sb", "Sc", "Sc", "Sc", "Sc", "Sc", "Sc", "Sc", "Sc", "Sc", "Sc", "Sc", "Sc", "C", "C", "C", "C", "C", "C", "C", "C", "Ru", "Ru", "Ru", "Ru", "C", "C", "C", "C", "C", "C", "C", "C", "Sc", "Sc", "Sc", "Sc", "Sc", "Sc", "Sc", "Sc", "Sc", "Sc", "Sc", "Sc", "C", "C", "C", "C", "C", "C", "C", "C", "Ru", "Ru", "Ru", "Ru", "C", "C", "C", "C", "C", "C", "C", "C", "Sc", "Sc", "Sc", "Sc", "Sc", "Sc", "Sc", "Sc", "Sc", "Sc", "Sc", "Sc", "C", "C", "C", "C", "C", "C", "C", "C", "Ru", "Ru", "Ru", "Ru", "C", "C", "C", "C", "C", "C", "C", "C", "Sc", "Sc", "Sc", "Sc", "Sc", "Sc", "Sc", "Sc"], "cartesian_positions_angstrom": [[6.55, 0.857, -17.901], [2.178, 0.858, -17.886], [-0.007, 7.436, -17.86], [4.36, 7.437, -17.86], [2.904, 11.793, -17.356], [1.448, 11.792, -17.36], [7.271, 11.784, -17.346], [5.822, 11.783, -17.35], [5.083, 5.251, -17.222], [0.711, 5.247, -17.222], [8.006, 5.251, -17.223], [3.638, 5.249, -17.22], [4.364, 10.199, -17.096], [8.731, 10.198, -17.097], [2.178, 3.626, -16.922], [6.548, 3.64, -16.876], [5.092, 2.048, -16.442], [8.004, 2.045, -16.443], [5.823, 8.677, -16.481], [7.27, 8.681, -16.471], [0.719, 2.052, -16.414], [3.637, 2.05, -16.418], [2.896, 8.686, -16.408], [1.453, 8.677, -16.432], [8.732, 12.944, -16.03], [4.369, 12.944, -16.032], [6.547, 6.484, -15.906], [2.176, 6.458, -15.877], [2.176, 10.754, -15.443], [8.739, 4.004, -15.336], [6.549, 10.677, -15.414], [4.359, 4.005, -15.335], [6.55, 1.714, -14.743], [8.718, 8.694, -14.786], [4.386, 8.7, -14.785], [2.182, 1.742, -14.723], [0.068, 6.25, -13.337], [4.307, 6.256, -13.34], [0.008, 11.359, -13.314], [4.362, 11.369, -13.315], [8.674, 2.312, -12.828], [4.426, 2.32, -12.826], [6.558, 8.004, -12.846], [6.552, 4.505, -12.748], [2.185, 11.057, -11.719], [6.554, 11.053, -11.684], [2.189, 6.508, -11.654], [2.18, 2.259, -11.344], [6.553, 2.104, -11.11], [6.554, 8.763, -10.253], [2.186, 8.791, -10.246], [2.182, 13.092, -9.993], [6.551, 4.536, -9.946], [2.182, 4.478, -9.939], [6.553, 12.969, -9.86], [4.369, 8.74, -8.638], [8.74, 8.743, -8.639], [4.382, 4.396, -8.428], [8.722, 4.398, -8.428], [0.034, 13.074, -8.409], [4.329, 13.074, -8.408], [4.365, 2.185, -6.942], [4.371, 6.616, -6.976], [4.366, 10.856, -6.967], [0.006, 2.186, -6.943], [0.0, 6.618, -6.977], [0.006, 10.857, -6.966], [6.555, 10.925, -5.408], [6.555, 2.185, -5.408], [6.555, 6.555, -5.408], [2.185, 10.925, -5.408], [2.185, 2.185, -5.408], [2.185, 6.555, -5.408], [6.555, 0.0, -3.863], [6.555, 4.37, -3.863], [6.555, 8.74, -3.863], [2.185, 0.0, -3.863], [2.185, 4.37, -3.863], [2.185, 8.74, -3.863], [0.0, 8.74, -2.318], [0.0, 13.11, -2.318], [0.0, 4.37, -2.318], [4.37, 8.74, -2.318], [4.37, 13.11, -2.318], [4.37, 4.37, -2.318], [0.0, 10.925, -0.772], [0.0, 2.185, -0.772], [0.0, 6.555, -0.772], [4.37, 10.925, -0.772], [4.37, 2.185, -0.772], [4.37, 6.555, -0.772], [2.185, 6.555, 0.772], [2.185, 10.925, 0.772], [2.185, 2.185, 0.772], [6.555, 6.555, 0.772], [6.555, 10.925, 0.772], [6.555, 2.185, 0.772], [2.185, 8.74, 2.318], [2.185, 0.0, 2.318], [2.185, 4.37, 2.318], [6.555, 8.74, 2.318], [6.555, 0.0, 2.318], [6.555, 4.37, 2.318], [4.37, 4.37, 3.863], [4.37, 8.74, 3.863], [4.37, 13.11, 3.863], [0.0, 4.37, 3.863], [0.0, 8.74, 3.863], [0.0, 13.11, 3.863], [4.37, 6.555, 5.408], [4.37, 10.925, 5.408], [4.37, 2.185, 5.408], [0.0, 6.555, 5.408], [0.0, 10.925, 5.408], [0.0, 2.185, 5.408], [6.555, 2.2, 6.883], [6.554, 6.572, 6.958], [6.554, 11.04, 6.932], [2.183, 2.009, 6.907], [2.184, 6.62, 6.914], [2.184, 11.026, 6.987], [2.189, 4.281, 8.248], [2.195, 8.789, 8.469], [6.559, 4.314, 8.491], [6.56, 0.132, 8.543], [6.565, 8.834, 8.523], [2.187, 0.022, 8.692], [4.188, 4.146, 9.903], [0.189, 4.158, 9.906], [4.337, 8.566, 10.015], [0.054, 8.574, 10.015], [-0.033, 0.043, 10.278], [4.409, 0.046, 10.276], [6.551, 11.112, 10.692], [4.332, 6.324, 11.415], [0.034, 6.331, 11.418], [6.554, 4.35, 11.544], [0.052, 2.409, 11.983], [4.321, 2.406, 11.988], [0.035, 10.031, 12.254], [4.33, 10.023, 12.256], [4.441, 12.94, 13.248], [8.674, 12.943, 13.249], [2.183, 7.083, 13.376], [6.55, 7.129, 13.35], [0.091, 4.705, 13.946], [4.275, 4.703, 13.946], [2.181, 10.954, 14.144], [6.552, 10.927, 14.158], [2.183, 2.167, 14.417], [6.555, 2.189, 14.405], [-0.001, 8.788, 14.877], [4.37, 8.787, 14.879], [2.908, 13.061, 14.939], [1.457, 13.065, 14.948], [7.275, 13.061, 14.995], [5.832, 13.062, 14.997], [8.002, 6.614, 15.067], [3.633, 6.618, 15.085], [0.73, 6.618, 15.088], [5.102, 6.613, 15.073], [6.555, 4.997, 15.291], [2.184, 5.05, 15.576], [0.002, 11.578, 15.718], [4.372, 11.577, 15.719], [8.015, 3.417, 15.772], [5.092, 3.42, 15.774], [3.648, 3.41, 15.806], [0.718, 3.416, 15.808], [2.906, 10.004, 16.095], [1.461, 10.001, 16.098], [7.277, 9.988, 16.11], [5.831, 9.984, 16.114], [4.372, 1.223, 16.418], [-0.003, 1.223, 16.42], [2.184, 7.798, 16.595], [6.555, 7.778, 16.604], [6.556, 12.041, 17.185], [-0.063, 5.47, 17.102], [2.186, 12.043, 17.18], [4.432, 5.469, 17.101], [4.371, 9.702, 17.886], [6.556, 3.173, 17.665], [0.001, 9.702, 17.886], [2.186, 3.141, 17.676], [5.846, 0.97, 18.283], [8.03, 7.481, 18.391], [1.475, 0.955, 18.291], [3.664, 7.473, 18.366], [5.077, 7.48, 18.393], [7.26, 0.969, 18.285], [0.702, 7.473, 18.368], [2.891, 0.954, 18.293], [6.556, 5.942, 18.873], [0.002, 12.498, 18.764], [2.186, 5.888, 18.692], [4.371, 12.498, 18.763], [5.852, 10.922, 19.236], [8.029, 4.347, 19.138], [1.483, 10.916, 19.234], [3.666, 4.34, 19.117], [5.082, 4.35, 19.142], [7.26, 10.925, 19.24], [0.705, 4.344, 19.123], [2.89, 10.919, 19.238], [6.558, 8.695, 19.809], [-0.0, 2.15, 19.698], [2.187, 8.681, 19.808], [4.375, 2.15, 19.697], [6.557, 12.94, 20.366], [0.033, 6.36, 20.395], [2.188, 12.939, 20.369], [4.341, 6.36, 20.396], [4.37, 10.606, 21.035], [6.558, 4.048, 20.963], [0.005, 10.606, 21.035], [2.188, 4.057, 20.954], [5.849, 1.841, 21.519], [8.037, 8.394, 21.603], [1.479, 1.847, 21.518], [3.661, 8.399, 21.614], [5.073, 8.394, 21.603], [7.261, 1.84, 21.519], [0.708, 8.397, 21.613], [2.891, 1.847, 21.518], [6.559, 6.81, 21.984], [0.005, 0.267, 21.966], [2.188, 6.835, 22.069], [4.372, 0.268, 21.967], [5.852, 11.792, 22.414], [8.037, 5.242, 22.398], [1.482, 11.799, 22.418], [3.661, 5.244, 22.41], [5.078, 5.246, 22.403], [7.263, 11.795, 22.414], [0.714, 5.248, 22.413], [2.893, 11.802, 22.421], [6.558, 9.589, 23.029], [0.008, 3.043, 22.926], [2.189, 9.597, 23.036], [4.372, 3.043, 22.926], [6.56, 0.702, 23.56], [-0.014, 7.257, 23.645], [2.189, 0.712, 23.568], [4.392, 7.258, 23.645]]}, "structure_relaxed_in_r2scan": {"lattice_angstrom": [[8.74, 0.0, 0.0], [0.0, 13.11, 0.0], [0.0, 3.984, 42.201]], "species": ["Sc", "Sc", "Sc", "Sc", "C", "C", "C", "C", "C", "C", "C", "C", "Ru", "Ru", "Ru", "Ru", "C", "C", "C", "C", "C", "C", "C", "C", "Sc", "Sc", "Sc", "Sc", "Sc", "Sc", "Sc", "Sc", "Sc", "Sc", "Sc", "Sc", "Sb", "Sb", "Sb", "Sb", "Sb", "Sb", "Al", "Sc", "Al", "Al", "Al", "Al", "Al", "Sb", "Sb", "Sb", "Sb", "Sb", "Sb", "Al", "Al", "Al", "Al", "Al", "Al", "Sb", "Sb", "Sb", "Sb", "Sb", "Sb", "Al", "Al", "Al", "Al", "Al", "Al", "Sb", "Sb", "Sb", "Sb", "Sb", "Sb", "Al", "Al", "Al", "Al", "Al", "Al", "Sb", "Sb", "Sb", "Sb", "Sb", "Sb", "Al", "Al", "Al", "Al", "Al", "Al", "Sb", "Sb", "Sb", "Sb", "Sb", "Sb", "Al", "Al", "Al", "Al", "Al", "Al", "Sb", "Sb", "Sb", "Sb", "Sb", "Sb", "Al", "Al", "Al", "Al", "Al", "Al", "Sb", "Sb", "Sb", "Sb", "Sb", "Sb", "Al", "Al", "Al", "Al", "Al", "Al", "Sc", "Sb", "Sb", "Sc", "Sb", "Sb", "Sb", "Sb", "Sc", "Sc", "Sc", "Sc", "Sc", "Sc", "Sc", "Sc", "Sc", "Sc", "Sc", "Sc", "C", "C", "C", "C", "C", "C", "C", "C", "Ru", "Ru", "Ru", "Ru", "C", "C", "C", "C", "C", "C", "C", "C", "Sc", "Sc", "Sc", "Sc", "Sc", "Sc", "Sc", "Sc", "Sc", "Sc", "Sc", "Sc", "C", "C", "C", "C", "C", "C", "C", "C", "Ru", "Ru", "Ru", "Ru", "C", "C", "C", "C", "C", "C", "C", "C", "Sc", "Sc", "Sc", "Sc", "Sc", "Sc", "Sc", "Sc", "Sc", "Sc", "Sc", "Sc", "C", "C", "C", "C", "C", "C", "C", "C", "Ru", "Ru", "Ru", "Ru", "C", "C", "C", "C", "C", "C", "C", "C", "Sc", "Sc", "Sc", "Sc", "Sc", "Sc", "Sc", "Sc"], "cartesian_positions_angstrom": [[6.555, 0.945, -17.933], [2.185, 0.936, -17.931], [0.008, 7.497, -17.893], [4.362, 7.497, -17.894], [2.905, 11.852, -17.4], [1.464, 11.852, -17.4], [7.27, 11.843, -17.399], [5.84, 11.843, -17.4], [5.083, 5.294, -17.199], [0.728, 5.298, -17.203], [8.026, 5.294, -17.199], [3.642, 5.297, -17.203], [4.37, 10.269, -17.103], [8.74, 10.269, -17.103], [2.185, 3.712, -16.798], [6.555, 3.751, -16.664], [5.089, 2.134, -16.47], [8.021, 2.134, -16.47], [5.843, 8.756, -16.528], [7.267, 8.756, -16.528], [0.72, 2.129, -16.46], [3.65, 2.129, -16.46], [2.899, 8.771, -16.448], [1.471, 8.771, -16.448], [8.731, 13.009, -16.049], [4.379, 13.009, -16.049], [6.555, 6.575, -15.894], [2.185, 6.573, -15.84], [2.185, 10.844, -15.456], [8.794, 4.068, -15.317], [6.555, 10.79, -15.434], [4.316, 4.068, -15.316], [6.555, 1.668, -14.74], [8.689, 8.781, -14.789], [4.421, 8.782, -14.789], [2.185, 1.69, -14.72], [0.081, 6.33, -13.327], [4.289, 6.33, -13.328], [0.011, 11.465, -13.347], [4.359, 11.466, -13.348], [8.687, 2.355, -12.84], [4.423, 2.356, -12.84], [6.555, 7.971, -12.859], [6.555, 4.524, -12.856], [2.185, 11.055, -11.782], [6.555, 11.044, -11.772], [2.185, 6.489, -11.627], [2.185, 2.254, -11.331], [6.555, 2.13, -11.131], [6.555, 8.788, -10.269], [2.185, 8.799, -10.245], [2.185, 13.076, -9.982], [6.555, 4.559, -9.978], [2.185, 4.459, -9.901], [6.555, 12.975, -9.896], [4.373, 8.748, -8.654], [8.737, 8.748, -8.654], [4.409, 4.399, -8.434], [8.702, 4.399, -8.434], [0.024, 13.08, -8.42], [4.346, 13.08, -8.42], [4.368, 2.188, -6.932], [4.374, 6.623, -6.968], [4.366, 10.858, -6.959], [0.002, 2.188, -6.932], [-0.004, 6.624, -6.968], [0.004, 10.858, -6.959], [6.555, 10.925, -5.408], [6.555, 2.185, -5.408], [6.555, 6.555, -5.408], [2.185, 10.925, -5.408], [2.185, 2.185, -5.408], [2.185, 6.555, -5.408], [6.555, 0.0, -3.863], [6.555, 4.37, -3.863], [6.555, 8.74, -3.863], [2.185, 0.0, -3.863], [2.185, 4.37, -3.863], [2.185, 8.74, -3.863], [0.0, 8.74, -2.318], [0.0, 13.11, -2.318], [0.0, 4.37, -2.318], [4.37, 8.74, -2.318], [4.37, 13.11, -2.318], [4.37, 4.37, -2.318], [0.0, 10.925, -0.772], [0.0, 2.185, -0.772], [0.0, 6.555, -0.772], [4.37, 10.925, -0.772], [4.37, 2.185, -0.772], [4.37, 6.555, -0.772], [2.185, 6.555, 0.772], [2.185, 10.925, 0.772], [2.185, 2.185, 0.772], [6.555, 6.555, 0.772], [6.555, 10.925, 0.772], [6.555, 2.185, 0.772], [2.185, 8.74, 2.318], [2.185, 0.0, 2.318], [2.185, 4.37, 2.318], [6.555, 8.74, 2.318], [6.555, 0.0, 2.318], [6.555, 4.37, 2.318], [4.37, 4.37, 3.863], [4.37, 8.74, 3.863], [4.37, 13.11, 3.863], [0.0, 4.37, 3.863], [0.0, 8.74, 3.863], [0.0, 13.11, 3.863], [4.37, 6.555, 5.408], [4.37, 10.925, 5.408], [4.37, 2.185, 5.408], [0.0, 6.555, 5.408], [0.0, 10.925, 5.408], [0.0, 2.185, 5.408], [6.555, 2.18, 6.894], [6.555, 6.572, 6.978], [6.555, 11.019, 6.957], [2.185, 2.045, 6.923], [2.185, 6.575, 6.943], [2.185, 10.999, 7.004], [2.185, 4.272, 8.346], [2.185, 8.757, 8.485], [6.555, 4.308, 8.451], [6.555, 0.11, 8.536], [6.555, 8.821, 8.532], [2.185, 0.031, 8.67], [4.263, 4.127, 9.935], [0.108, 4.127, 9.935], [4.338, 8.571, 10.058], [0.032, 8.571, 10.058], [-0.012, 0.066, 10.3], [4.382, 0.066, 10.3], [6.555, 11.261, 10.823], [4.348, 6.318, 11.447], [0.022, 6.318, 11.447], [6.555, 4.319, 11.624], [0.061, 2.37, 12.041], [4.31, 2.369, 12.041], [0.055, 10.023, 12.286], [4.314, 10.023, 12.286], [4.493, 12.88, 13.208], [8.618, 12.88, 13.208], [2.185, 7.09, 13.377], [6.555, 7.1, 13.382], [0.087, 4.672, 13.967], [4.283, 4.672, 13.967], [2.185, 10.915, 14.148], [6.555, 10.895, 14.151], [2.185, 2.099, 14.398], [6.555, 2.122, 14.438], [0.0, 8.718, 14.876], [4.37, 8.718, 14.876], [2.904, 13.014, 14.975], [1.466, 13.014, 14.975], [7.266, 13.018, 15.074], [5.844, 13.018, 15.074], [8.007, 6.539, 15.13], [3.641, 6.553, 15.145], [0.729, 6.553, 15.145], [5.103, 6.539, 15.13], [6.555, 4.93, 15.288], [2.185, 4.976, 15.497], [-0.004, 11.518, 15.71], [4.374, 11.518, 15.71], [8.024, 3.384, 15.798], [5.086, 3.384, 15.798], [3.647, 3.378, 15.819], [0.723, 3.378, 15.819], [2.9, 9.956, 16.109], [1.47, 9.956, 16.109], [7.269, 9.94, 16.122], [5.842, 9.94, 16.123], [4.363, 1.179, 16.458], [0.007, 1.179, 16.458], [2.185, 7.724, 16.63], [6.555, 7.711, 16.636], [6.555, 11.996, 17.225], [-0.041, 5.434, 17.162], [2.185, 12.0, 17.209], [4.411, 5.434, 17.161], [4.368, 9.652, 17.904], [6.555, 3.124, 17.711], [0.002, 9.652, 17.904], [2.185, 3.115, 17.724], [5.846, 0.913, 18.317], [8.029, 7.436, 18.436], [1.475, 0.904, 18.316], [3.662, 7.439, 18.434], [5.081, 7.436, 18.436], [7.264, 0.913, 18.317], [0.708, 7.439, 18.434], [2.895, 0.904, 18.316], [6.555, 5.899, 18.929], [0.002, 12.424, 18.684], [2.185, 5.887, 18.873], [4.368, 12.424, 18.684], [5.847, 10.892, 19.258], [8.026, 4.304, 19.187], [1.478, 10.893, 19.254], [3.664, 4.301, 19.186], [5.084, 4.304, 19.187], [7.263, 10.893, 19.258], [0.706, 4.301, 19.186], [2.892, 10.893, 19.254], [6.555, 8.666, 19.844], [-0.003, 2.09, 19.752], [2.185, 8.662, 19.846], [4.373, 2.09, 19.752], [6.555, 12.897, 20.412], [0.011, 6.322, 20.43], [2.185, 12.9, 20.412], [4.359, 6.322, 20.43], [4.372, 10.583, 21.072], [6.555, 3.994, 21.013], [-0.002, 10.583, 21.072], [2.185, 3.997, 21.005], [5.844, 1.787, 21.579], [8.028, 8.351, 21.655], [1.475, 1.789, 21.581], [3.665, 8.354, 21.654], [5.082, 8.351, 21.654], [7.266, 1.787, 21.579], [0.705, 8.354, 21.653], [2.895, 1.789, 21.58], [6.555, 6.754, 21.933], [0.002, 0.254, 22.135], [2.185, 6.763, 21.965], [4.368, 0.254, 22.135], [5.848, 11.761, 22.486], [8.027, 5.224, 22.439], [1.478, 11.77, 22.488], [3.66, 5.22, 22.439], [5.084, 5.224, 22.439], [7.263, 11.761, 22.486], [0.71, 5.22, 22.44], [2.893, 11.77, 22.488], [6.555, 9.537, 23.102], [0.002, 3.017, 22.977], [2.185, 9.542, 23.093], [4.369, 3.017, 22.977], [6.556, 0.685, 23.6], [-0.024, 7.231, 23.689], [2.185, 0.691, 23.611], [4.395, 7.23, 23.689]]}}, {"contact_face": "(001)", "contact_strains_percent": [-1.0, -2.8], "area_angstrom2": 114.6, "formula": "C64Al48Ru16Sb55Sc66", "electron_barrier_eV": 0.75, "hole_barrier_eV": 0.82, "interface_energy_J_per_m2": 0.19, "k_mesh": [4, 2, 1], "largest_force_eV_per_angstrom": 0.194, "relaxation_settled": false, "thickest_mixed_layer_angstrom": 0.9, "contact_atoms": 146, "contact_atoms_over_3.6_angstrom_from_the_semiconductors": 114, "structure_from_the_learned_potential": {"lattice_angstrom": [[8.74, 0.0, 0.0], [0.0, 13.11, 0.0], [2.424, 4.931, 41.916]], "species": ["C", "C", "C", "C", "C", "C", "C", "C", "C", "C", "C", "C", "C", "C", "C", "C", "Sc", "Sc", "Sc", "Sc", "Sc", "Sc", "Sc", "Sc", "Sc", "Sc", "Sc", "Sc", "Sc", "Sc", "Sc", "Sc", "Sb", "Sb", "Sb", "Sb", "Sb", "Sb", "Sb", "Sc", "Al", "Al", "Al", "Al", "Al", "Al", "Sb", "Sb", "Sb", "Sb", "Sb", "Sb", "Al", "Al", "Al", "Al", "Al", "Al", "Sb", "Sb", "Sb", "Sb", "Sb", "Sb", "Al", "Al", "Al", "Al", "Al", "Al", "Sb", "Sb", "Sb", "Sb", "Sb", "Sb", "Al", "Al", "Al", "Al", "Al", "Al", "Sb", "Sb", "Sb", "Sb", "Sb", "Sb", "Al", "Al", "Al", "Al", "Al", "Al", "Sb", "Sb", "Sb", "Sb", "Sb", "Sb", "Al", "Al", "Al", "Al", "Al", "Al", "Sb", "Sb", "Sb", "Sb", "Sb", "Sb", "Al", "Al", "Al", "Al", "Al", "Al", "Sb", "Sb", "Sb", "Sb", "Sb", "Sb", "Al", "Al", "Al", "Al", "Al", "Sc", "Sb", "Sb", "Sb", "Sb", "Sb", "Sb", "Al", "Sc", "Sc", "Sc", "Sc", "Sc", "Sc", "Sc", "Sc", "Sc", "Sc", "Sc", "Sc", "Sc", "Sc", "Sc", "Sc", "C", "C", "C", "C", "C", "C", "C", "C", "C", "C", "C", "C", "C", "C", "C", "C", "Ru", "Ru", "Ru", "Ru", "Ru", "Ru", "Ru", "Ru", "Sc", "Sc", "Sc", "Sc", "Sc", "Sc", "Sc", "Sc", "C", "C", "C", "C", "C", "C", "C", "C", "C", "C", "C", "C", "C", "C", "C", "C", "Sc", "Sc", "Sc", "Sc", "Sc", "Sc", "Sc", "Sc", "Sc", "Sc", "Sc", "Sc", "Sc", "Sc", "Sc", "Sc", "C", "C", "C", "C", "C", "C", "C", "C", "C", "C", "C", "C", "C", "C", "C", "C", "Ru", "Ru", "Ru", "Ru", "Ru", "Ru", "Ru", "Ru", "Sc", "Sc", "Sc", "Sc", "Sc", "Sc", "Sc", "Sc"], "cartesian_positions_angstrom": [[5.841, 7.104, -16.882], [5.84, 10.359, -16.885], [1.474, 7.098, -16.886], [7.262, 7.101, -16.885], [1.475, 10.365, -16.889], [2.896, 7.107, -16.88], [7.262, 10.369, -16.888], [2.896, 10.363, -16.885], [2.893, 0.531, -16.825], [5.844, 0.526, -16.825], [5.845, 3.82, -16.823], [2.894, 3.824, -16.822], [7.262, 3.816, -16.82], [1.476, 0.534, -16.823], [7.261, 0.538, -16.822], [1.476, 3.813, -16.821], [8.738, 8.736, -16.266], [4.368, 11.987, -16.208], [4.369, 5.48, -16.206], [8.739, 5.475, -16.203], [8.739, 11.992, -16.204], [4.369, 2.177, -16.167], [4.368, 8.734, -16.187], [8.739, 2.177, -16.154], [2.189, 10.33, -14.672], [2.186, 7.135, -14.67], [6.548, 7.134, -14.672], [6.543, 10.333, -14.672], [2.205, 0.506, -14.594], [6.527, 0.504, -14.594], [6.53, 3.85, -14.597], [2.205, 3.85, -14.597], [8.736, 8.739, -13.324], [8.738, 11.91, -13.26], [4.368, 5.699, -13.261], [8.738, 5.554, -13.258], [4.365, 11.767, -13.26], [4.369, 2.181, -13.225], [8.739, 2.18, -13.208], [4.37, 8.734, -12.499], [2.137, 10.916, -11.691], [2.138, 6.557, -11.696], [6.602, 6.562, -11.695], [6.602, 10.921, -11.69], [2.203, 2.188, -11.519], [6.539, 2.191, -11.518], [2.191, 13.073, -10.064], [2.191, 4.411, -10.057], [6.544, 13.077, -10.062], [6.544, 4.414, -10.057], [2.28, 8.74, -10.039], [6.451, 8.743, -10.039], [8.735, 8.744, -8.55], [8.737, 4.359, -8.516], [8.738, 0.015, -8.52], [4.368, 4.352, -8.507], [4.367, 0.022, -8.511], [4.365, 8.744, -8.375], [4.37, 2.186, -6.958], [4.371, 6.515, -6.939], [4.37, 10.972, -6.938], [0.001, 2.185, -6.965], [0.001, 6.56, -6.993], [0.0, 10.926, -6.993], [6.555, 10.925, -5.408], [6.555, 2.185, -5.408], [6.555, 6.555, -5.408], [2.185, 10.925, -5.408], [2.185, 2.185, -5.408], [2.185, 6.555, -5.408], [6.555, 0.0, -3.863], [6.555, 4.37, -3.863], [6.555, 8.74, -3.863], [2.185, 0.0, -3.863], [2.185, 4.37, -3.863], [2.185, 8.74, -3.863], [0.0, 8.74, -2.318], [0.0, 13.11, -2.318], [0.0, 4.37, -2.318], [4.37, 8.74, -2.318], [4.37, 13.11, -2.318], [4.37, 4.37, -2.318], [0.0, 10.925, -0.772], [0.0, 2.185, -0.772], [0.0, 6.555, -0.772], [4.37, 10.925, -0.772], [4.37, 2.185, -0.772], [4.37, 6.555, -0.772], [2.185, 6.555, 0.772], [2.185, 10.925, 0.772], [2.185, 2.185, 0.772], [6.555, 6.555, 0.772], [6.555, 10.925, 0.772], [6.555, 2.185, 0.772], [2.185, 8.74, 2.318], [2.185, 0.0, 2.318], [2.185, 4.37, 2.318], [6.555, 8.74, 2.318], [6.555, 0.0, 2.318], [6.555, 4.37, 2.318], [4.37, 4.37, 3.863], [4.37, 8.74, 3.863], [4.37, 13.11, 3.863], [0.0, 4.37, 3.863], [0.0, 8.74, 3.863], [0.0, 13.11, 3.863], [4.37, 6.555, 5.408], [4.37, 10.925, 5.408], [4.37, 2.185, 5.408], [0.0, 6.555, 5.408], [0.0, 10.925, 5.408], [0.0, 2.185, 5.408], [6.561, 2.183, 6.906], [6.58, 6.651, 6.978], [6.58, 10.826, 6.979], [2.196, 2.184, 6.911], [2.15, 6.586, 6.964], [2.15, 10.894, 6.964], [1.379, 8.74, 8.436], [6.613, 4.357, 8.448], [6.611, 0.011, 8.45], [2.264, 0.023, 8.482], [2.265, 4.347, 8.48], [6.976, 8.737, 8.616], [0.065, 4.168, 9.944], [0.063, 0.211, 9.945], [4.464, 4.193, 9.988], [4.462, 0.187, 9.99], [2.427, 8.745, 10.819], [5.294, 8.743, 11.123], [0.222, 2.188, 11.792], [4.581, 2.189, 11.799], [4.646, 5.957, 11.939], [0.232, 5.862, 11.942], [4.653, 11.531, 11.945], [0.237, 11.626, 11.946], [0.039, 8.737, 12.012], [2.431, 3.916, 13.147], [2.432, 0.461, 13.148], [6.784, 3.889, 13.163], [6.784, 0.488, 13.163], [2.392, 10.266, 13.334], [2.389, 7.217, 13.336], [6.838, 7.148, 13.423], [6.841, 10.335, 13.424], [0.237, 2.193, 14.765], [4.601, 2.193, 14.768], [4.636, 8.747, 14.878], [4.599, 5.488, 14.855], [4.6, 12.007, 14.856], [0.252, 5.48, 14.864], [0.253, 12.015, 14.866], [0.238, 8.746, 14.972], [1.721, 0.561, 15.426], [3.129, 0.547, 15.425], [1.72, 3.817, 15.427], [3.129, 3.836, 15.427], [7.496, 0.556, 15.428], [6.086, 0.55, 15.428], [7.496, 3.827, 15.43], [6.085, 3.828, 15.43], [3.141, 7.128, 15.542], [3.141, 10.365, 15.541], [1.722, 10.382, 15.556], [1.72, 7.103, 15.557], [6.083, 10.384, 15.582], [6.082, 7.101, 15.584], [7.51, 7.093, 15.601], [7.511, 10.4, 15.6], [4.612, 10.392, 17.184], [0.246, 10.409, 17.205], [4.611, 0.571, 17.108], [0.243, 0.569, 17.111], [4.611, 3.819, 17.111], [0.242, 3.821, 17.114], [4.612, 7.103, 17.187], [0.246, 7.086, 17.208], [2.43, 12.034, 17.15], [6.794, 12.043, 17.155], [2.425, 2.194, 17.101], [6.796, 2.194, 17.103], [2.43, 5.46, 17.154], [6.793, 5.451, 17.159], [2.436, 8.745, 17.195], [6.792, 8.745, 17.209], [6.086, 10.394, 18.795], [1.719, 10.393, 18.794], [6.084, 0.568, 18.74], [1.714, 0.564, 18.737], [6.084, 3.815, 18.746], [1.715, 3.819, 18.743], [6.085, 7.092, 18.8], [1.718, 7.092, 18.8], [3.135, 10.393, 18.791], [7.502, 10.396, 18.799], [3.132, 0.565, 18.738], [7.503, 0.569, 18.742], [3.132, 3.821, 18.743], [7.502, 3.817, 18.748], [3.134, 7.095, 18.797], [7.502, 7.092, 18.804], [4.61, 12.038, 19.536], [0.239, 12.04, 19.54], [4.608, 2.193, 19.517], [0.239, 2.193, 19.518], [4.609, 5.457, 19.547], [0.239, 5.454, 19.552], [4.61, 8.746, 19.568], [0.24, 8.746, 19.571], [2.424, 10.385, 21.031], [6.793, 10.387, 21.035], [2.423, 0.56, 20.998], [6.792, 0.56, 21.001], [2.423, 3.838, 21.007], [6.792, 3.835, 21.011], [2.424, 7.108, 21.042], [6.793, 7.108, 21.043], [3.9, 12.027, 21.784], [8.268, 12.029, 21.788], [3.9, 2.198, 21.774], [8.269, 2.197, 21.776], [3.898, 5.466, 21.81], [8.27, 5.465, 21.81], [3.898, 8.74, 21.821], [8.27, 8.74, 21.822], [0.944, 12.03, 21.788], [5.316, 12.032, 21.789], [0.944, 2.201, 21.775], [5.314, 2.199, 21.778], [0.946, 5.468, 21.813], [5.314, 5.468, 21.81], [0.946, 8.743, 21.824], [5.315, 8.744, 21.822], [2.425, 12.026, 23.387], [6.795, 12.039, 23.4], [2.425, 2.208, 23.38], [6.795, 2.195, 23.393], [2.426, 5.472, 23.432], [6.795, 5.473, 23.428], [2.426, 8.748, 23.438], [6.796, 8.746, 23.435], [0.235, 0.559, 23.405], [4.612, 0.559, 23.404], [0.238, 3.834, 23.425], [4.61, 3.834, 23.424], [0.24, 7.107, 23.453], [4.608, 7.108, 23.453], [0.238, 10.388, 23.43], [4.61, 10.388, 23.43]]}, "structure_relaxed_in_r2scan": {"lattice_angstrom": [[8.74, 0.0, 0.0], [0.0, 13.11, 0.0], [2.439, 4.906, 41.948]], "species": ["C", "C", "C", "C", "C", "C", "C", "C", "C", "C", "C", "C", "C", "C", "C", "C", "Sc", "Sc", "Sc", "Sc", "Sc", "Sc", "Sc", "Sc", "Sc", "Sc", "Sc", "Sc", "Sc", "Sc", "Sc", "Sc", "Sb", "Sb", "Sb", "Sb", "Sb", "Sb", "Sb", "Sc", "Al", "Al", "Al", "Al", "Al", "Al", "Sb", "Sb", "Sb", "Sb", "Sb", "Sb", "Al", "Al", "Al", "Al", "Al", "Al", "Sb", "Sb", "Sb", "Sb", "Sb", "Sb", "Al", "Al", "Al", "Al", "Al", "Al", "Sb", "Sb", "Sb", "Sb", "Sb", "Sb", "Al", "Al", "Al", "Al", "Al", "Al", "Sb", "Sb", "Sb", "Sb", "Sb", "Sb", "Al", "Al", "Al", "Al", "Al", "Al", "Sb", "Sb", "Sb", "Sb", "Sb", "Sb", "Al", "Al", "Al", "Al", "Al", "Al", "Sb", "Sb", "Sb", "Sb", "Sb", "Sb", "Al", "Al", "Al", "Al", "Al", "Al", "Sb", "Sb", "Sb", "Sb", "Sb", "Sb", "Al", "Al", "Al", "Al", "Al", "Sc", "Sb", "Sb", "Sb", "Sb", "Sb", "Sb", "Al", "Sc", "Sc", "Sc", "Sc", "Sc", "Sc", "Sc", "Sc", "Sc", "Sc", "Sc", "Sc", "Sc", "Sc", "Sc", "Sc", "C", "C", "C", "C", "C", "C", "C", "C", "C", "C", "C", "C", "C", "C", "C", "C", "Ru", "Ru", "Ru", "Ru", "Ru", "Ru", "Ru", "Ru", "Sc", "Sc", "Sc", "Sc", "Sc", "Sc", "Sc", "Sc", "C", "C", "C", "C", "C", "C", "C", "C", "C", "C", "C", "C", "C", "C", "C", "C", "Sc", "Sc", "Sc", "Sc", "Sc", "Sc", "Sc", "Sc", "Sc", "Sc", "Sc", "Sc", "Sc", "Sc", "Sc", "Sc", "C", "C", "C", "C", "C", "C", "C", "C", "C", "C", "C", "C", "C", "C", "C", "C", "Ru", "Ru", "Ru", "Ru", "Ru", "Ru", "Ru", "Ru", "Sc", "Sc", "Sc", "Sc", "Sc", "Sc", "Sc", "Sc"], "cartesian_positions_angstrom": [[5.848, 7.104, -16.916], [5.847, 10.383, -16.922], [1.486, 7.114, -16.924], [7.255, 7.113, -16.924], [1.485, 10.374, -16.93], [2.893, 7.104, -16.916], [7.255, 10.374, -16.93], [2.893, 10.383, -16.922], [2.89, 0.529, -16.897], [5.85, 0.53, -16.897], [5.851, 3.843, -16.897], [2.89, 3.843, -16.897], [7.258, 3.841, -16.895], [1.483, 0.532, -16.895], [7.257, 0.532, -16.895], [1.483, 3.841, -16.894], [8.74, 8.743, -16.301], [4.37, 11.996, -16.238], [4.37, 5.489, -16.235], [8.74, 5.489, -16.254], [8.74, 11.997, -16.257], [4.37, 2.186, -16.255], [4.37, 8.743, -16.2], [8.74, 2.186, -16.256], [2.173, 10.353, -14.689], [2.172, 7.132, -14.684], [6.568, 7.132, -14.684], [6.568, 10.354, -14.689], [2.206, 0.545, -14.664], [6.534, 0.545, -14.664], [6.535, 3.828, -14.664], [2.206, 3.828, -14.664], [8.74, 8.743, -13.305], [8.74, 11.957, -13.348], [4.37, 5.713, -13.334], [8.74, 5.525, -13.346], [4.37, 11.769, -13.336], [4.37, 2.186, -13.359], [8.74, 2.186, -13.322], [4.369, 8.741, -12.638], [2.14, 10.877, -11.74], [2.141, 6.604, -11.738], [6.599, 6.604, -11.738], [6.6, 10.877, -11.741], [2.207, 2.185, -11.557], [6.533, 2.185, -11.557], [2.189, 13.042, -10.089], [2.189, 4.437, -10.091], [6.551, 13.042, -10.089], [6.551, 4.437, -10.091], [2.263, 8.741, -10.013], [6.477, 8.741, -10.013], [8.74, 8.739, -8.526], [8.74, 4.37, -8.535], [8.74, 0.002, -8.532], [4.37, 4.371, -8.53], [4.37, 0.001, -8.528], [4.37, 8.74, -8.39], [4.37, 2.187, -6.974], [4.37, 6.52, -6.932], [4.37, 10.959, -6.933], [0.0, 2.188, -6.976], [-0.0, 6.553, -6.974], [0.0, 10.925, -6.976], [6.555, 10.925, -5.408], [6.555, 2.185, -5.408], [6.555, 6.555, -5.408], [2.185, 10.925, -5.408], [2.185, 2.185, -5.408], [2.185, 6.555, -5.408], [6.555, 0.0, -3.863], [6.555, 4.37, -3.863], [6.555, 8.74, -3.863], [2.185, 0.0, -3.863], [2.185, 4.37, -3.863], [2.185, 8.74, -3.863], [0.0, 8.74, -2.318], [0.0, 13.11, -2.318], [0.0, 4.37, -2.318], [4.37, 8.74, -2.318], [4.37, 13.11, -2.318], [4.37, 4.37, -2.318], [0.0, 10.925, -0.772], [0.0, 2.185, -0.772], [0.0, 6.555, -0.772], [4.37, 10.925, -0.772], [4.37, 2.185, -0.772], [4.37, 6.555, -0.772], [2.185, 6.555, 0.772], [2.185, 10.925, 0.772], [2.185, 2.185, 0.772], [6.555, 6.555, 0.772], [6.555, 10.925, 0.772], [6.555, 2.185, 0.772], [2.185, 8.74, 2.318], [2.185, 0.0, 2.318], [2.185, 4.37, 2.318], [6.555, 8.74, 2.318], [6.555, 0.0, 2.318], [6.555, 4.37, 2.318], [4.37, 4.37, 3.863], [4.37, 8.74, 3.863], [4.37, 13.11, 3.863], [0.0, 4.37, 3.863], [0.0, 8.74, 3.863], [0.0, 13.11, 3.863], [4.37, 6.555, 5.408], [4.37, 10.925, 5.408], [4.37, 2.185, 5.408], [0.0, 6.555, 5.408], [0.0, 10.925, 5.408], [0.0, 2.185, 5.408], [6.562, 2.184, 6.921], [6.572, 6.645, 6.979], [6.572, 10.834, 6.978], [2.2, 2.184, 6.934], [2.157, 6.606, 6.981], [2.157, 10.873, 6.981], [1.429, 8.739, 8.475], [6.611, 4.359, 8.46], [6.611, 0.008, 8.459], [2.268, 0.012, 8.495], [2.268, 4.356, 8.495], [6.914, 8.74, 8.597], [0.065, 4.188, 9.986], [0.066, 0.175, 9.985], [4.471, 4.206, 10.041], [4.472, 0.158, 10.04], [2.493, 8.732, 10.878], [5.358, 8.735, 11.171], [0.215, 2.181, 11.794], [4.58, 2.181, 11.838], [4.648, 5.965, 11.992], [0.262, 5.828, 12.013], [4.648, 11.506, 11.988], [0.263, 11.641, 12.01], [0.08, 8.733, 12.053], [2.418, 3.877, 13.22], [2.418, 0.483, 13.219], [6.807, 3.856, 13.244], [6.807, 0.504, 13.243], [2.394, 10.254, 13.389], [2.393, 7.215, 13.394], [6.863, 7.163, 13.432], [6.863, 10.306, 13.427], [0.243, 2.18, 14.832], [4.617, 2.18, 14.833], [4.641, 8.734, 14.911], [4.616, 5.474, 14.88], [4.616, 11.995, 14.877], [0.259, 5.465, 14.893], [0.259, 12.004, 14.891], [0.248, 8.734, 15.055], [1.735, 0.541, 15.5], [3.138, 0.532, 15.498], [1.735, 3.819, 15.5], [3.138, 3.828, 15.498], [7.507, 0.533, 15.507], [6.102, 0.535, 15.506], [7.507, 3.826, 15.507], [6.102, 3.824, 15.506], [3.15, 7.096, 15.594], [3.15, 10.373, 15.588], [1.74, 10.373, 15.604], [1.74, 7.095, 15.61], [6.099, 10.39, 15.606], [6.098, 7.079, 15.612], [7.511, 7.083, 15.63], [7.511, 10.385, 15.625], [4.623, 10.495, 17.194], [0.256, 10.489, 17.216], [4.623, 0.441, 17.134], [0.254, 0.443, 17.143], [4.623, 3.918, 17.135], [0.254, 3.916, 17.144], [4.623, 6.972, 17.202], [0.256, 6.978, 17.224], [2.439, 12.016, 17.185], [6.809, 12.019, 17.189], [2.438, 2.18, 17.137], [6.808, 2.18, 17.135], [2.439, 5.452, 17.189], [6.809, 5.449, 17.194], [2.457, 8.734, 17.22], [6.792, 8.733, 17.23], [6.093, 10.386, 18.797], [1.729, 10.386, 18.799], [6.098, 0.544, 18.762], [1.728, 0.545, 18.762], [6.096, 3.814, 18.756], [1.727, 3.812, 18.759], [6.096, 7.079, 18.812], [1.732, 7.079, 18.814], [3.155, 10.387, 18.796], [7.52, 10.386, 18.801], [3.149, 0.543, 18.761], [7.519, 0.546, 18.763], [3.151, 3.814, 18.757], [7.521, 3.812, 18.758], [3.152, 7.079, 18.81], [7.518, 7.079, 18.816], [4.624, 12.025, 19.564], [0.253, 12.025, 19.568], [4.624, 2.176, 19.516], [0.254, 2.176, 19.519], [4.624, 5.448, 19.573], [0.254, 5.448, 19.577], [4.623, 8.729, 19.56], [0.255, 8.729, 19.561], [2.44, 10.373, 21.028], [6.808, 10.37, 21.028], [2.44, 0.546, 21.038], [6.808, 0.546, 21.04], [2.44, 3.81, 21.016], [6.808, 3.812, 21.016], [2.44, 7.095, 21.067], [6.808, 7.095, 21.067], [3.916, 12.015, 21.804], [8.28, 12.011, 21.809], [3.918, 2.181, 21.785], [8.282, 2.185, 21.79], [3.912, 5.446, 21.82], [8.282, 5.445, 21.822], [3.913, 8.737, 21.818], [8.284, 8.738, 21.82], [0.963, 12.015, 21.805], [5.338, 12.011, 21.808], [0.96, 2.181, 21.785], [5.336, 2.185, 21.789], [0.967, 5.446, 21.821], [5.336, 5.445, 21.821], [0.965, 8.737, 21.819], [5.335, 8.738, 21.82], [2.439, 11.928, 23.403], [6.809, 11.902, 23.416], [2.439, 2.264, 23.394], [6.809, 2.289, 23.407], [2.439, 5.341, 23.426], [6.809, 5.341, 23.428], [2.439, 8.843, 23.428], [6.809, 8.843, 23.43], [0.235, 0.54, 23.402], [4.643, 0.54, 23.403], [0.255, 3.811, 23.404], [4.623, 3.811, 23.405], [0.255, 7.092, 23.425], [4.623, 7.091, 23.426], [0.255, 10.376, 23.409], [4.623, 10.376, 23.41]]}}], "notes_on_the_results": {"notes": ["in cells 1 and 2 the two interfaces together are rich in the semiconductor's anions, as the search could choose among a face's endings and add atoms; a real contact with fewer to draw on could have another barrier", "the relaxation of cell 2 stopped before it had settled, so those values aren't a fully relaxed interface's", "the search could add or remove atoms at the chemical potentials given, as if from a reservoir, and the interface energy includes what that gained; had the two crystals been their only source, with pure elements left over, the same cells would give 1.63 J/m², or less if those elements reacted in turn"]}, "run_times": ["structure search with the learned potential PET-MAD, 4 runs (125 to 249 atoms): 898 to 1,682 s each on 16 vCPUs (AMD EPYC).", "r²SCAN relaxation in our DFT code, 2 runs (245 to 249 atoms): 1,025 to 1,136 s each on 60 vCPUs (AMD EPYC, Intel Xeon).", "r²SCAN single point in our DFT code (245 atoms): 472 s on 60 vCPUs (AMD EPYC).", "r²SCAN single point in our DFT code (249 atoms): 204 s on 60 vCPUs (Intel Xeon)."]}